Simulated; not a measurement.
{"material": "amorphous SiO₂/largely crystalline HfO₂ with an oxide layer of Ho, at 3.6×10¹⁴ cations/cm²", "family": "thinner and thicker dipole layers between amorphous silica and largely crystalline hafnia", "design": {"dopant": "Ho", "codopant": null, "share": 50, "cations": 4}, "added_cations_1e14_per_cm2": {"Ho": 3.63}, "method": "Learned potentials made this structure. NEP89 quenched the two films, and PET-MAD relaxed them, and then, with every mass set to 25 u, melted the middle of the stack at 5000 K, held it at 3200 K for 4.5 ps, cooled it to 1400 K in 9 ps and then to 100 K, and relaxed it. r²SCAN in our DFT code at 500 eV (PAW, Γ point, dipole correction) then relaxed it for up to 12 steps, towards 0.12 eV/Å. Atoms tagged 0 stayed where the potentials put them, and those tagged 2 moved as one body. The undoped stacks' and crystalline oxides' values were calculated beforehand in our DFT code, with the same PAW files. A threshold shift is the vacuum step of a blank, which is the same stack with a layer of HfO₂, less this stack's. The learned potential is poor for open 4f shells, so it melted Y in place of Ho, and only the DFT relaxation tells the two apart. There Ho is trivalent, with its 4f electrons held in the core, so their levels are left out of the gap. The blank's layer has as many cations as this one. What HSE06 adds to the blank is taken from a blank with eight. No cell was tested for whether bonds still join the silica to the hafnia.", "check_against_measurements": "At this dose the method failed its check. With La, Al and Y, mean shifts from the blank were 0.165 V off, where predicting no shift gives 0.166, though the three came out in the measured order. From the stack with no layer, which wasn't the check's zero, they were 0.05 V off. The measured values were interpolated or scaled from other doses, and the other elements and quantities are unchecked at this one. No measured shift was compared for Ho.", "limits": "There is no silicon channel, gate metal or fixed charge, and the layer was put at the interface by hand. The potentials have no explicit long-range electrostatics. PET-MAD's energies favour large dipoles more than r²SCAN's do, so it probably exaggerates differences between layers. The slab's free faces can set its gap. The melt's height is fixed by an assumed volume for each oxide, which the added thickness mostly repeats.", "note": "This is one small glass. Its step scatters from glass to glass by 0.6 to 1.2 V, depending on the layer, so only the mean of many is a prediction. A state's shares are as our DFT code divides it among the atoms, and another division would give other shares.", "caution": "Some of these results are doubtful; see the notes after them.", "zero_of_the_shifts": "The blank only adds HfO₂ to HfO₂, which should shift nothing, yet its vacuum step lies 0.21 ± 0.05 V from that of the stack with no layer, for an unknown cause. So the zero of these shifts is unsure by about that much, and those from the blank were mostly more negative than the measured ones. This layer's mean shift is negative from the blank and positive from the stack with no layer, so the calculation doesn't show which way it moves a threshold.", "threshold_shift_of_all_cells_V": {"mean": -0.063, "standard_error": 0.062, "cells": 128, "mean_from_the_stack_with_no_layer": 0.15}, "r2SCAN": {"vacuum_step_hafnia_less_silica_eV": -0.68, "slab_gap_eV": 3.867, "highest_filled_state_shares": {"Si": 0.0, "O": 0.96, "Hf": 0.04, "Ho": 0.0}, "lowest_empty_state_shares": {"Si": 0.02, "O": 0.53, "Hf": 0.28, "Ho": 0.17}, "threshold_shift_V": -0.864, "largest_force_left_eV_per_angstrom": 0.104, "dopants": {"Ho": {"effective_coordination_number": 4.92, "oxygen_bond_angstrom": 2.212, "share_of_its_oxygens_on_Si": 0.22, "share_of_its_oxygens_on_Hf": 0.83}}, "Si_O_Si_bridges": 46, "oxygens_on_one_Si": 4, "O_O_bonds": 0}, "structure_from_the_learned_potentials": {"cell_angstrom": [10.5, 10.5, 28.0], "elements": "Si O Si Si Si O O O O Si O O Si O O O O O Si O O Si O O Si Si O Si O Si O O O O Si O O Si O Si O O O Si Si O Si Si Si O Si O O O Si O O O O O O O O Si O O O O O Si O O O Hf Hf Hf Hf Hf Hf O Hf O Hf O O O O O Hf Hf O O O O Hf O O O Hf O O O O O Hf O O O O Hf Hf Hf Hf O O O O O O O O Hf O Hf O O O Hf O O O O Hf O O O O Hf O Hf O O Hf O O O O Ho O O Ho Ho Ho O", "tags": "1111011000111011111000110010011000100100011110010011110001100100001101111212212111112121222112222111121212112122121122111121122111221122222212221111111111", "positions_angstrom": [[9.659, 8.101, 11.846], [8.639, 9.302, 18.229], [6.735, 7.896, 11.93], [2.295, 7.293, 9.568], [8.864, 7.868, 6.428], [10.203, 1.927, 12.133], [1.572, 6.129, 10.484], [5.533, 2.681, 6.765], [7.373, 4.471, 6.125], [2.384, 2.802, 8.98], [3.111, 9.753, 12.8], [9.295, 3.835, 10.379], [5.442, 5.066, 11.737], [10.433, 10.126, 8.656], [4.582, 10.13, 10.56], [9.093, 1.347, 9.886], [9.412, 8.104, 10.236], [3.448, 1.859, 9.78], [8.099, 7.492, 9.487], [9.747, 3.645, 5.476], [7.304, 3.575, 8.569], [9.928, 2.061, 5.856], [6.36, 6.349, 12.22], [10.154, 6.619, 12.261], [4.35, 5.27, 8.885], [6.373, 3.944, 7.275], [2.456, 8.556, 10.584], [0.784, 9.171, 7.644], [3.167, 4.187, 8.766], [1.171, 6.056, 12.084], [9.22, 0.69, 14.486], [6.188, 0.344, 5.746], [8.029, 0.079, 7.592], [1.421, 7.861, 8.329], [10.095, 2.435, 10.605], [2.064, 2.247, 7.517], [4.922, 0.519, 8.099], [6.295, 2.071, 11.885], [10.311, 8.581, 6.507], [8.949, 4.845, 6.258], [3.718, 6.763, 8.964], [9.284, 3.277, 14.107], [8.199, 8.326, 12.539], [8.532, 4.503, 9.13], [4.767, 0.952, 9.637], [1.906, 10.106, 6.96], [2.13, 1.106, 6.384], [9.083, 1.833, 13.378], [5.07, 1.144, 6.599], [5.334, 5.141, 7.616], [4.607, 10.086, 12.16], [5.617, 8.895, 12.631], [6.053, 1.705, 10.319], [7.993, 5.903, 9.706], [7.746, 10.481, 5.986], [3.649, 1.097, 5.8], [9.071, 6.394, 5.752], [5.324, 5.024, 10.132], [6.115, 3.636, 12.173], [9.815, 1.931, 7.485], [0.899, 1.515, 5.385], [5.059, 1.13, 12.646], [9.45, 4.824, 7.815], [9.256, 0.728, 8.424], [8.181, 7.773, 7.912], [7.981, 8.925, 5.546], [3.992, 5.142, 12.346], [7.659, 1.614, 12.56], [8.751, 1.072, 5.269], [2.003, 8.717, 12.128], [6.828, 8.122, 10.308], [1.042, 2.701, 9.897], [0.353, 1.75, 17.017], [7.032, 9.198, 22.302], [5.642, 5.04, 16.576], [8.782, 6.614, 21.203], [5.28, 1.362, 21.201], [3.606, 3.262, 18.568], [5.28, 6.612, 21.204], [7.467, 4.118, 16.833], [7.207, 2.878, 18.542], [8.893, 1.648, 18.993], [1.728, 5.756, 17.303], [5.012, 6.479, 15.235], [1.779, 10.493, 22.672], [7.055, 1.5, 17.038], [0.035, 5.205, 20.724], [2.186, 2.986, 14.659], [0.031, 9.201, 22.303], [1.78, 6.612, 21.208], [0.027, 10.455, 20.719], [1.815, 1.699, 19.126], [1.768, 6.88, 19.106], [3.529, 10.45, 20.717], [0.031, 3.949, 22.305], [7.032, 2.475, 20.913], [1.778, 2.799, 22.728], [3.559, 1.865, 17.039], [8.843, 5.528, 17.53], [4.859, 0.156, 15.335], [8.87, 4.129, 18.936], [8.782, 8.05, 22.73], [7.092, 6.608, 17.166], [5.28, 10.491, 22.674], [7.058, 8.032, 18.59], [0.032, 7.731, 20.913], [1.76, 4.157, 18.67], [1.653, 9.415, 19.054], [8.779, 10.491, 22.678], [3.307, 8.213, 18.801], [8.782, 1.363, 21.202], [3.531, 9.198, 22.301], [10.415, 8.39, 18.552], [1.78, 8.052, 22.731], [3.047, 7.392, 16.98], [5.086, 3.795, 15.088], [7.033, 10.448, 20.717], [3.53, 7.725, 20.916], [5.184, 7.385, 19.123], [10.417, 6.887, 17.22], [3.571, 4.748, 17.059], [5.31, 0.565, 17.296], [0.03, 2.483, 20.91], [0.532, 3.979, 14.734], [1.259, 4.698, 12.888], [7.032, 7.725, 20.914], [8.778, 5.241, 22.674], [1.838, 0.376, 17.629], [8.769, 6.902, 19.123], [5.483, 4.09, 18.473], [5.281, 2.799, 22.727], [3.527, 5.198, 20.721], [0.074, 2.967, 18.6], [5.296, 1.645, 19.064], [7.028, 5.199, 20.719], [3.53, 2.476, 20.914], [5.279, 5.24, 22.677], [3.529, 3.947, 22.304], [8.782, 2.8, 22.73], [1.778, 1.364, 21.199], [3.623, 9.804, 17.53], [5.281, 8.05, 22.728], [7.031, 3.947, 22.302], [1.78, 5.242, 22.684], [6.095, 9.198, 17.231], [0.389, 9.65, 16.942], [10.438, 4.334, 16.818], [4.059, 2.018, 14.665], [2.136, 7.238, 12.83], [1.497, 5.681, 15.293], [9.082, 0.461, 16.649], [3.406, 5.227, 14.338], [4.555, 8.48, 15.754], [0.413, 9.117, 12.208]]}, "structure_after_r2SCAN": {"cell_angstrom": [10.5, 10.5, 28.0], "elements": "Si O Si Si Si O O O O Si O O Si O O O O O Si O O Si O O Si Si O Si O Si O O O O Si O O Si O Si O O O Si Si O Si Si Si O Si O O O Si O O O O O O O O Si O O O O O Si O O O Hf Hf Hf Hf Hf Hf O Hf O Hf O O O O O Hf Hf O O O O Hf O O O Hf O O O O O Hf O O O O Hf Hf Hf Hf O O O O O O O O Hf O Hf O O O Hf O O O O Hf O O O O Hf O Hf O O Hf O O O O Ho O O Ho Ho Ho O", "tags": "1111011000111011111000110010011000100100011110010011110001100100001101111212212111112121222112222111121212112122121122111121122111221122222212221111111111", "positions_angstrom": [[9.634, 8.141, 11.836], [8.538, 9.356, 18.114], [6.714, 7.911, 11.921], [2.297, 7.299, 9.56], [8.864, 7.868, 6.428], [10.2, 1.931, 12.123], [1.545, 6.148, 10.454], [5.533, 2.681, 6.765], [7.373, 4.471, 6.125], [2.384, 2.802, 8.98], [3.088, 9.769, 12.775], [9.292, 3.839, 10.374], [5.412, 5.091, 11.737], [10.433, 10.126, 8.656], [4.58, 10.133, 10.554], [9.087, 1.352, 9.88], [9.385, 8.141, 10.228], [3.428, 1.846, 9.782], [8.086, 7.5, 9.486], [9.747, 3.645, 5.476], [7.304, 3.575, 8.569], [9.928, 2.061, 5.856], [6.343, 6.366, 12.214], [10.122, 6.656, 12.235], [4.35, 5.27, 8.885], [6.373, 3.944, 7.275], [2.456, 8.566, 10.571], [0.784, 9.171, 7.644], [3.167, 4.187, 8.766], [1.132, 6.08, 12.046], [9.15, 0.733, 14.449], [6.188, 0.344, 5.746], [8.029, 0.079, 7.592], [1.421, 7.861, 8.329], [10.093, 2.441, 10.597], [2.064, 2.247, 7.517], [4.922, 0.519, 8.099], [6.261, 2.098, 11.858], [10.311, 8.581, 6.507], [8.949, 4.845, 6.258], [3.718, 6.763, 8.964], [9.206, 3.324, 14.022], [8.173, 8.354, 12.533], [8.529, 4.509, 9.13], [4.754, 0.953, 9.634], [1.906, 10.106, 6.96], [2.13, 1.106, 6.384], [9.039, 1.861, 13.332], [5.07, 1.144, 6.599], [5.334, 5.141, 7.616], [4.59, 10.102, 12.156], [5.597, 8.91, 12.618], [6.024, 1.736, 10.292], [7.999, 5.912, 9.708], [7.746, 10.481, 5.986], [3.649, 1.097, 5.8], [9.071, 6.394, 5.752], [5.325, 5.033, 10.13], [6.07, 3.653, 12.173], [9.815, 1.931, 7.485], [0.899, 1.515, 5.385], [5.034, 1.151, 12.618], [9.45, 4.824, 7.815], [9.256, 0.728, 8.424], [8.181, 7.773, 7.912], [7.981, 8.925, 5.546], [3.952, 5.185, 12.315], [7.641, 1.631, 12.483], [8.751, 1.072, 5.269], [1.98, 8.736, 12.105], [6.806, 8.125, 10.297], [1.037, 2.706, 9.887], [0.252, 1.804, 16.913], [6.931, 9.279, 22.178], [5.561, 5.095, 16.474], [8.681, 6.695, 21.079], [5.179, 1.443, 21.076], [3.506, 3.318, 18.44], [5.179, 6.693, 21.08], [7.378, 4.162, 16.728], [7.106, 2.935, 18.422], [8.8, 1.71, 18.853], [1.643, 5.826, 17.202], [4.904, 6.523, 15.149], [1.678, 10.574, 22.547], [6.96, 1.55, 16.922], [-0.066, 5.286, 20.599], [2.126, 3.045, 14.612], [-0.07, 9.282, 22.178], [1.679, 6.693, 21.083], [-0.073, 10.536, 20.594], [1.736, 1.766, 18.996], [1.664, 6.959, 18.987], [3.428, 10.531, 20.592], [-0.07, 4.03, 22.18], [6.931, 2.556, 20.788], [1.678, 2.88, 22.604], [3.48, 1.923, 16.899], [8.752, 5.579, 17.418], [4.734, 0.182, 15.228], [8.77, 4.194, 18.832], [8.681, 8.131, 22.606], [7.003, 6.661, 17.046], [5.179, 10.572, 22.549], [6.967, 8.079, 18.469], [-0.069, 7.812, 20.788], [1.668, 4.224, 18.562], [1.554, 9.49, 18.94], [8.678, 10.572, 22.553], [3.207, 8.286, 18.696], [8.681, 1.444, 21.078], [3.43, 9.279, 22.177], [10.323, 8.446, 18.431], [1.68, 8.133, 22.607], [2.952, 7.468, 16.869], [5.0, 3.834, 15.001], [6.932, 10.529, 20.593], [3.429, 7.806, 20.791], [5.083, 7.45, 18.988], [10.324, 6.943, 17.104], [3.478, 4.81, 16.941], [5.224, 0.617, 17.176], [-0.071, 2.564, 20.785], [0.461, 4.016, 14.662], [1.204, 4.706, 12.817], [6.931, 7.806, 20.789], [8.677, 5.322, 22.55], [1.746, 0.429, 17.512], [8.676, 6.963, 18.998], [5.386, 4.144, 18.359], [5.18, 2.88, 22.602], [3.426, 5.279, 20.597], [-0.019, 3.036, 18.492], [5.193, 1.701, 18.936], [6.927, 5.28, 20.594], [3.429, 2.557, 20.789], [5.178, 5.321, 22.552], [3.428, 4.028, 22.18], [8.681, 2.88, 22.606], [1.677, 1.445, 21.075], [3.541, 9.865, 17.439], [5.18, 8.131, 22.603], [6.93, 4.028, 22.178], [1.68, 5.323, 22.559], [6.007, 9.248, 17.109], [0.284, 9.711, 16.843], [10.35, 4.385, 16.723], [3.979, 2.066, 14.585], [2.098, 7.254, 12.795], [1.408, 5.732, 15.194], [8.987, 0.52, 16.601], [3.33, 5.256, 14.298], [4.482, 8.526, 15.683], [0.395, 9.151, 12.185]]}, "notes_on_the_results": {"known_limit": "Where our DFT code holds a lanthanide's 4f shell in the core, it uses pslibrary's PAW files with an added f projector. That projector was set by agreement with VASP, so a repeat in VASP isn't wholly independent. "}, "run_times": ["melt and quench of 2 cells with the learned potential PET-MAD, 64 runs (154 atoms): 1,901 to 5,498 s each on 4 vCPUs (AMD EPYC, Intel Xeon).", "r²SCAN relaxation in our DFT code, 128 runs (154 atoms): 103 to 530 s each on 16 vCPUs (AMD EPYC, Intel Xeon).", "HSE06 single point in our DFT code, 4 runs (154 atoms): 610 to 1,066 s each on 16 vCPUs (AMD EPYC, Intel Xeon)."]}